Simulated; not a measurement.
{"formula": "Pd2AgGa8", "space_group": "C2/m", "property": "plasma frequency and Fermi velocity", "method": {"name": "r²SCAN", "program": "The DFT code and BoltzTraP2 26.3.1", "known_error": "In our tests on 28 metals, its plasma frequencies missed the measured ones by 13% in the median and were mostly too high, most of all in the magnets Fe and FeSn, at 1.7 and 2.6 times the measured."}, "notes": ["BoltzTraP2 interpolated the bands from 2101 irreducible k-points. The sums over the Fermi surface are at 300 K, without spin–orbit coupling. The plasma frequency is Drude's, unscreened. All electrons are taken to have one mean free path λ, which isn't calculated. Correlations that make electrons heavier are left out."], "structure": {"cell": {"a": 12.415, "b": 4.37, "c": 9.326, "beta": 129.56}, "sites": [["Pd", "4i", 0.0713, 0, 0.7784], ["Ag", "2a", 0, 0, 0], ["Ga", "4i", 0.1429, 0, 0.586], ["Ga", "4i", 0.2111, 0, 0.3722], ["Ga", "4i", 0.2801, 0, 0.1407], ["Ga", "4i", 0.474, 0, 0.8042]], "relaxed_in": "r²SCAN", "starting_structure": "a calculated one from the Alexandria database"}, "values": {"plasma_frequency_eV": 5.13, "rms_fermi_velocity_1e5_m_per_s": 8.41, "resistivity_times_mean_free_path_1e-16_ohm_m2": 16.7, "lowest_plasma_frequency_eV": 4.47, "highest_plasma_frequency_eV": 5.72, "resistivity_times_mean_free_path_along_best_axis_1e-16_ohm_m2": 13.9, "resistivity_times_mean_free_path_along_worst_axis_1e-16_ohm_m2": 20.8}, "ground_state": {"method": "r²SCAN", "program": "dft", "energy_above_hull_meV_per_atom": 84, "magnetic_order": "none"}, "notes_on_the_results": {"notes": ["The plasma frequency is 5.72 eV along b, 5.12 at 15° from the normal to the ab plane and 4.47 at 15° from a, with a root mean square of 5.13. On their own k-mesh, these sums have 0.25 states per eV and atom at the Fermi level.", "The resistivity times λ is 13.9 × 10⁻¹⁶ Ω m² along b, 16.8 at 9° from the normal to the ab plane and 20.8 at 9° from a, with a harmonic mean of 16.7."]}, "run_times": {"this_property": ["r²SCAN single point with band energies, 8 runs (11 atoms, 240 k-points): from 22 s (bands at 104 k-points) to 46 s (bands at 320 k-points) on 16 vCPUs (Intel Xeon), summing to 4.2 min.", "BoltzTraP2, band interpolation and Boltzmann transport, 4 runs (11 atoms, 6 bands): from 8 s (104 irreducible k-points) to 30 s (2,101 irreducible k-points) on 4 vCPUs (AMD EPYC), summing to 58 s.", "Together these used 71 vCPU-minutes."]}}